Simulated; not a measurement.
{"formula": "PtGe", "space_group": "Pnma", "property": "the formation energy and the cohesive energy", "method": {"name": "the RPA on formation and cohesion, starting from the crystal as relaxed in r²SCAN", "program": "VASP 6.6.1", "as_run": ["VASP calculated the energy by the RPA, with exact exchange, on r²SCAN's orbitals, for the structure that r²SCAN relaxed, and moved no atom."], "by_quantity": ["formation energy, cohesive energy: RPA"], "in_general": "Exact exchange plus correlation in the random-phase approximation (RPA), on r²SCAN's orbitals, for the relaxed crystal, its elements and most free atoms, without vibrations. It takes metals and magnets. In our tests it missed 41 measured formation enthalpies by 0.05 eV per atom on average, and r²SCAN by 0.07. Twelve light insulators' cohesive energies were 0.1 to 0.4 eV per atom below the measurements in Goldzak et al. (2022). VASP gives the exchange and correlation energies. In a second check, our DFT code repeats them for the crystal and most elements, but no free atom. Our own scripts combine and extrapolate runs with several cutoffs, k-meshes, boxes and frozen cores.", "caveats": ["The error is judged from the changes with the k-mesh and from tests against a second program. The cohesive energy's error also has an allowance for the free atoms, which is largest, and partly a guess, for an open d shell. Both errors leave out the RPA's own error.", "The RPA's orbitals, r²SCAN's and not PBEsol's, were chosen here partly because they matched measured energies and volumes slightly better, in tests that may have included this crystal."]}, "notes": ["VASP calculated the energy by the RPA, with exact exchange, on r²SCAN's orbitals, for the structure that r²SCAN relaxed, and moved no atom.", "The exact exchange has a correction for the frozen outer core of Ge, from separate runs with and without those shells in the valence.", "The error is judged from the changes with the k-mesh and from tests against a second program. The cohesive energy's error also has an allowance for the free atoms, which is largest, and partly a guess, for an open d shell. Both errors leave out the RPA's own error. Between two forms of one formula the elements cancel, which usually leaves an error of 0.01 to 0.025 eV per atom. The calculations went as far as 48 k-points for PtGe, with reduced cutoffs on the finest mesh."], "values": {"formation_energy_by_the_RPA_in_eV_per_atom": -0.45, "cohesive_energy_by_the_RPA_in_eV_per_atom": 5.17}, "structure": {"cell": {"a": 5.777, "b": 3.712, "c": 6.125}, "sites": [["Pt", "4c", 0.003, 0.25, 0.1935], ["Ge", "4c", 0.3131, 0.25, 0.9129]], "relaxed_in": "r²SCAN", "starting_structure": "a measured one from the Crystallography Open Database"}, "notes_on_the_results": {"notes": ["Formation energy by the RPA: −0.45 ± 0.03 eV per atom, from fcc Pt (space group Fm-3m) and Ge (space group Fd-3m), whose energies were found beforehand. Solid Pt and Ge are as r²SCAN+rVV10 relaxed them.", "r²SCAN itself gives a formation energy of −0.471 eV per atom.", "Cohesive energy by the RPA: 5.17 ± 0.14 eV per atom, from free atoms, without zero-point motion. For comparison, it gives 5.6 ± 0.3 for fcc Pt and 3.87 for Ge, in eV per atom.", "r²SCAN itself gives a cohesive energy of 5.25 eV per atom. On the same structure as the RPA, exact exchange alone gives 2.0 eV per atom. All of these leave out spin–orbit coupling, which lowers a free atom of Pt, whose shell is open. That alone would make a measured cohesive energy lower, by up to about 0.33 eV per atom."], "on_the_method": {"uncertainty_of_the_calculation": {"formation energy": "0.03 eV per atom", "cohesive energy": "0.14 eV per atom"}}}, "run_times": {"this_calculation": ["Choice of k-meshes: 1 s on 4 vCPUs (AMD EPYC).", "VASP, r²SCAN ground state (8 atoms, 2,592 k-points): 11 min on 16 vCPUs (AMD EPYC).", "VASP, RPA@r²SCAN total energy with its ground state (8 atoms, 12 k-points, 460 eV cutoff, all bands, 307 eV response cutoff): 1.7 h on 32 vCPUs (AMD EPYC).", "VASP, EXX@r²SCAN energy with its ground state, 2 runs (8 atoms, 12 k-points): 82 s to 2.5 min each on 16 vCPUs (AMD EPYC).", "VASP, RPA@r²SCAN total energy at reduced cutoffs with its ground state (8 atoms, 12 k-points, 380 eV cutoff, bands to 216 eV, 147 eV response cutoff): 6.9 min on 16 vCPUs (Intel Xeon).", "VASP, RPA@r²SCAN total energy at reduced cutoffs with its ground state, 2 runs (8 atoms, 380 eV cutoff, bands to 216 eV, 147 eV response cutoff): 12 min (24 k-points) and 40 min (48 k-points) on 32 vCPUs (Intel Xeon).", "Together these used 88 vCPU-hours."]}}